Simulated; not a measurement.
{"formula": "KTlAgCl4", "space_group": "Cmcm", "property": "plasma frequency and Fermi velocity", "method": {"name": "r²SCAN+rVV10", "program": "The DFT code and BoltzTraP2 26.3.1", "known_error": "In our tests on 28 metals, its plasma frequencies missed the measured ones by 13% in the median and were mostly too high, most of all in the magnets Fe and FeSn, at 1.7 and 2.6 times the measured."}, "notes": ["BoltzTraP2 interpolated the bands from 268 irreducible k-points. The sums over the Fermi surface are at 300 K, without spin–orbit coupling. The plasma frequency is Drude's, unscreened. All electrons are taken to have one mean free path λ, which isn't calculated. Correlations that make electrons heavier are left out."], "values": {"plasma_frequency_eV": 1.84, "rms_fermi_velocity_1e5_m_per_s": 3.27, "resistivity_times_mean_free_path_1e-16_ohm_m2": 53.0, "lowest_plasma_frequency_eV": 0.47, "highest_plasma_frequency_eV": 2.31, "resistivity_times_mean_free_path_along_best_axis_1e-16_ohm_m2": 34.8, "resistivity_times_mean_free_path_along_worst_axis_1e-16_ohm_m2": 326}, "structure": {"cell": {"a": 6.998, "b": 15.757, "c": 7.013}, "sites": [["K", "4c", 0, 0.1115, 0.25], ["Tl", "4c", 0, 0.3947, 0.25], ["Ag", "4c", 0, 0.7513, 0.25], ["Cl", "4c", 0, 0.5844, 0.25], ["Cl", "4c", 0, 0.9174, 0.25], ["Cl", "8d", 0.25, 0.25, 0]], "relaxed_in": "r²SCAN+rVV10", "starting_structure": "a calculated one from the Alexandria database"}, "ground_state": {"method": "r²SCAN+rVV10", "program": "dft", "energy_above_hull_meV_per_atom": 67, "magnetic_order": "none"}, "notes_on_the_results": {"notes": ["The plasma frequency is 2.31 eV along c, 2.16 along a and 0.47 along b, with a root mean square of 1.84. On their own k-mesh, these sums have 0.34 states per eV and atom at the Fermi level.", "The resistivity times λ is 34.8 × 10⁻¹⁶ Ω m² along c, 40.3 along a and 326 along b, with a harmonic mean of 53.0."]}, "run_times": {"this_property": ["r²SCAN+rVV10 single point with band energies, 5 runs (14 atoms, 144 k-points): from 17 s (bands at 42 k-points) to 42 s (bands at 320 k-points) on 16 vCPUs (Intel Xeon), summing to 2.3 min.", "BoltzTraP2, band interpolation and Boltzmann transport, 3 runs (14 atoms, 3 bands): from 3 s (42 irreducible k-points) to 3 s (268 irreducible k-points) on 4 vCPUs (AMD EPYC), summing to 9 s.", "Together these used 37 vCPU-minutes."]}}